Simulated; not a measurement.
{"formula": "Ca4Pd2PtAg", "space_group": "R-3m", "property": "relaxed structure and formation energy", "method": {"name": "r²SCAN", "program": "our DFT code", "known_error": "On alloys and other crystals with few anions or none in our tests, it missed measured formation enthalpies by 0.05 eV per atom and volumes by 1.5% on average. Its competing phases and elements may have used any of our builds. Put on one zero, their energies agreed within 0.13 meV per atom in nine of ten, but about one magnetic run in fifty ended in another state."}, "notes": ["A learned potential took the relaxation's first steps, and DFT finished it. No distortion of lower symmetry was looked for, except any that an order of spins or orbitals brings, so the crystal may be unstable against one.", "The values with spin–orbit coupling rest on a further run, with no atom moved. All the others leave it out. In our tests on six compounds, our DFT code and VASP differed by 0.01 eV per atom on average in the coupling's effect on the formation energy.", "The hull is built from a list of measured and predicted phases of these elements, in the same method. Most of those were relaxed by a learned potential and then loosely by DFT, which in a few left the potential's cell as it was.", "In our tests the cohesive energies of 22 transition metals missed by 0.4 eV per atom on average, and a compound carries its elements' errors in proportion.", "The states at the Fermi level are averaged over about 0.1 eV.", "A label such as Ca1 counts that element's sites, in the structure's order.", "Our list of phases has no other structure of this formula, so none was compared."], "values": {"formation_energy_eV_per_atom": -0.658, "energy_above_hull_meV_per_atom": 30, "cohesive_energy_eV_per_atom": 3.79, "band_gap_eV": 0.0, "states_at_fermi_level_per_eV_per_atom": 0.23, "unenhanced_sommerfeld_coefficient_mJ_per_K2_per_mol_of_atoms": 0.54, "density_g_per_cm3": 6.34, "volume_Å3_per_atom": 22.13, "magnetic_order": "none", "formation_energy_with_spin_orbit_eV_per_atom": -0.639, "band_gap_with_spin_orbit_eV": 0.0, "states_at_fermi_level_with_spin_orbit_per_eV_per_atom": 0.23, "dimensions_of_bonding": 3, "is_polar": false, "nearest_neighbours_Å": {"Ca–Pt": 2.96, "Ca–Pd": 3.0, "Ca–Ag": 3.1}, "neighbours": {"Ca1": "1 Pt at 2.96 Å, 4 Pd (3 at 3.00 and 1 at 3.09 Å), 3 Ag at 3.10 Å and 3 Ca at 3.53 Å", "Ca2": "3 Pt at 3.03 Å, 4 Pd (1 at 3.05 and 3 at 3.13 Å), 1 Ag at 3.17 Å and 6 Ca (3 at 3.42 and 3 at 3.53 Å)", "Pd": "8 Ca at 3.00 to 3.13 Å and 3 Ag at 3.49 Å", "Pt": "8 Ca (2 at 2.96 and 6 at 3.03 Å) [cube]", "Ag": "8 Ca (6 at 3.10 and 2 at 3.17 Å) and 6 Pd at 3.49 Å"}, "shortest_distances_of_other_pairs_Å": {"Pd–Pt": 3.59}, "lowest_mixture_of_other_formulas": [{"formula": "Ca2Pd2Ag", "space_group": "Immm", "share_of_atoms": 0.417, "formation_energy_eV_per_atom": -0.609, "structure_is_from": "the Materials Project"}, {"formula": "Ca3Pt2", "space_group": "R-3", "share_of_atoms": 0.312, "formation_energy_eV_per_atom": -0.911, "structure_is_from": "the Materials Project"}, {"formula": "Ca2PdAg", "space_group": "P2_1/m", "share_of_atoms": 0.167, "formation_energy_eV_per_atom": -0.508, "structure_is_from": "Alexandria"}, {"formula": "Ca3Pd2", "space_group": "R-3", "share_of_atoms": 0.104, "formation_energy_eV_per_atom": -0.621, "structure_is_from": "the Materials Project"}], "energy_above_that_mixture_meV_per_atom": 30}, "structure": {"cell": {"a": 5.001, "c": 24.52}, "sites": [["Ca", "6c", 0, 0, 0.1206], ["Ca", "6c", 0, 0, 0.3707], ["Pd", "6c", 0, 0, 0.2464], ["Pt", "3a", 0, 0, 0], ["Ag", "3b", 0, 0, 0.5]], "relaxed_in": "r²SCAN", "before_relaxation": {"source": "a calculated one from the Alexandria database", "space_group": "R-3m", "cell": {"a": 5.04, "c": 24.696}, "sites": [["Ca", "6c", 0, 0, 0.1205], ["Ca", "6c", 0, 0, 0.3707], ["Pd", "6c", 0, 0, 0.2464], ["Pt", "3a", 0, 0, 0], ["Ag", "3b", 0, 0, 0.5]]}}, "notes_on_the_results": {"notes": ["The formation energy is relative to fcc Ca, fcc Pd (ferromagnetic in r²SCAN, unlike the real metal; the moments lower that metal by about 10 meV per Pd atom), fcc Pt and fcc Ag.", "No lower state came from starting with parallel spins."]}, "run_times": {"relaxation_and_ground_state": ["The learned potential PET-MAD, first guess at the structure, which DFT may not use (8 atoms): 13 s on 4 vCPUs (AMD EPYC).", "Our DFT code, r²SCAN single point, 5 runs (8 atoms): from 9 s (196 k-points, light settings) to 14 s (500 k-points) on 4 vCPUs (AMD EPYC), summing to 60 s.", "Our DFT code, r²SCAN relaxation (8 atoms, 256 k-points, 4 steps): 8 s on 16 vCPUs (AMD EPYC).", "Our DFT code, r²SCAN single point with band energies (8 atoms, 256 k-points, bands at 150 k-points): 9 s on 16 vCPUs (AMD EPYC).", "Our DFT code, r²SCAN single point with density of states (8 atoms, 108 k-points, 864-point k-mesh for the density of states): 22 s on 4 vCPUs (AMD EPYC).", "Our DFT code, r²SCAN+SOC single point with density of states (8 atoms, 108 k-points, 864-point k-mesh for the density of states): 19 s on 16 vCPUs (AMD EPYC).", "Together these used 16 vCPU-minutes."]}}